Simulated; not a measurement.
{"formula": "LaInS3", "space_group": "Pnma", "property": "point defect", "of": {"defect": "In on S's site", "site": ["S", "4c", 0.3491, 0.25, 0.5118]}, "method": {"name": "HSE06 supercell at one k-point, with the atoms held where r²SCAN left them after a search in PBEsol, and corrected for its size", "program": "VASP 6.6.1, with our DFT code for the band gap and the permittivities, and pydefect 0.10.1 for the correction"}, "notes": ["The remaining notes are on the crystal's structure and ground state.", "The gap in r²SCAN is typically 20 to 30% too narrow, by our tests."], "caution": "Some of these results are doubtful; see the notes after them.", "values": {"host_band_gap_eV": 1.79, "stable_charges": [3, 2, 0, -1], "further_charges_may_be_stable": true, "transition_levels": [{"charges": "+3/+2", "above_valence_band_eV": 1.12, "below_conduction_band_eV": 0.67}, {"charges": "+2/0", "above_valence_band_eV": 1.48, "below_conduction_band_eV": 0.31}, {"charges": "0/-1", "above_valence_band_eV": 1.5, "below_conduction_band_eV": 0.29}]}, "structure": {"cell": {"a": 8.061, "b": 4.034, "c": 13.656}, "sites": [["La", "4c", 0.0942, 0.25, 0.1692], ["In", "4c", 0.3387, 0.25, 0.9414], ["S", "4c", 0.1824, 0.25, 0.783], ["S", "4c", 0.3491, 0.25, 0.5118], ["S", "4c", 0.4756, 0.25, 0.1151]], "relaxed_in": "r²SCAN", "starting_structure": "a calculated one from the Open Quantum Materials Database"}, "ground_state": {"method": "r²SCAN", "program": "our DFT code", "energy_above_hull_meV_per_atom": 20, "magnetic_order": "none"}, "notes_on_the_results": {"notes": ["Charges from +3 to −3 were calculated, in a supercell of 80 atoms whose images lie 11.4 Å apart. There, at one mean-value k-point, away from Γ, VASP relaxed 26 defect structures with PBEsol, and then, with r²SCAN, the best at each charge that the defect held. A relaxation stops, often at its first step in the second functional, once it is predicted to gain under 4 meV more in the first or 8 meV in the second, and that gain is counted. One that runs out of steps may have up to 50 meV left. The size correction (after Kumagai and Oba) uses a static permittivity of 24 to 25 by axis. Of three sites it is on the one that is lowest at a charge of −3, by 0.06 and 0.72 eV in PBEsol. Its other charges were started only there, and on another site its levels may differ.", "VASP then ran HSE06 on five of the defect's structures and on the perfect cell, with the atoms held. Those are the states that were stable in r²SCAN or might become so, and the hybrid hasn't tested any other charge. The valence-band top is the perfect cell's highest level, moved by r²SCAN's step from its k-point to the true top, and the gap of 1.8 eV is HSE06's by our DFT code.", "As the Fermi level rises through the gap, the defect's charge goes from +3 to +2, then 0, then −1. (+3/+2) lies 1.12 eV above the valence-band top and 0.67 eV below the conduction-band bottom. (+2/0) lies 1.48 eV above the valence-band top and 0.31 eV below the conduction-band bottom. It takes more than one electron at once, but there the charge +1 lies 0.03 eV higher, so near that a negative U isn't shown. (0/−1) lies 1.50 eV above the valence-band top and 0.29 eV below the conduction-band bottom.", "Counting from the valence-band top, the study from r²SCAN's energies, in the same gap, has (+3/+2) at 1.09 eV; (+2/0) at 1.45 eV; (0/−1) at 1.54 eV.", "At a charge of −1, it has 2 In at 2.76 Å, 2 S at 3.04 Å and 3 La at 3.07 to 3.62 Å, where S had 2 In at 2.70 Å, 3 La at 2.98 to 3.17 Å and 2 S at 3.18 Å. At a charge of 0, with one unpaired electron and 32% of the atoms' spin on one In, it has 2 In at 2.78 Å, 2 S at 2.98 to 3.02 Å and 3 La at 3.13 to 3.55 Å, where S had 2 In at 2.70 Å, 3 La at 2.98 to 3.17 Å and 2 S at 3.18 Å. At a charge of +2, with one unpaired electron and 39% of the atoms' spin on one In, it has 2 S at 2.62 Å, 2 In at 3.16 Å and 1 La at 3.27 Å, where S had 2 In at 2.70 Å, 3 La at 2.98 to 3.17 Å and 2 S at 3.18 Å (of which 2 La are now 3.28 Å away), and lies 0.4 Å off the site. At a charge of +3, it has 2 S at 2.61 Å, where S had 2 In at 2.70 Å, 3 La at 2.98 to 3.17 Å and 2 S at 3.18 Å (of which 3 La are now 3.32 to 3.37 Å away and 2 In are now 3.20 Å away), and lies 0.4 Å off the site.", "Much of the conduction-band bottom lies on La, whose 4f levels r²SCAN misplaces, so the defect's levels are less sure than usual. Not every starting structure settled in the search for a distortion that traps an electron at a charge of +3, so a lower state at a charge of +2 may have been missed.", "No charge more positive than +3 was calculated, though it may reach one, so a level may be missing. Only the nearest neighbours are listed, so longer bonds may be left out."], "on_the_method": {"known_error": "This sort of defect wasn't checked systematically, but donors' levels deeper than 0.1 eV were 0.3 eV from measured ones on average, and anion vacancies' 0.5 eV."}}, "run_times": {"this_property": ["Our DFT code, r²SCAN single point (20 atoms, 24 k-points): 8 s on 4 vCPUs (AMD EPYC 9R45).", "Our DFT code, HSE06 single point with band energies (20 atoms, 32 k-points, bands at 2 k-points): 3.7 min on 32 vCPUs (Intel Xeon).", "Our DFT code, r²SCAN single point with band energies (20 atoms, 48 k-points, bands at 4 k-points): 32 s on 4 vCPUs (Intel Xeon Platinum 8488C).", "Our DFT code, r²SCAN DFPT Γ-point phonons, permittivity and Born charges with their ground state (20 atoms, 36 k-points, further k-points of its own for the field's response): 98 s on 16 vCPUs (AMD EPYC).", "pydefect, finite-size charge corrections, 39 runs: 2 to 7 s each on 4 vCPUs, summing to 1.9 min.", "Its runs, timed or not, include those on the perfect crystal, and the semilocal search for the defect's structures."]}}